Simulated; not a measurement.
{"formula": "CeUCl6", "space_group": "P-6", "property": "band gap", "method": {"name": "HSE06, without phonons or spin–orbit coupling", "program": "dft", "known_error": "We have no test on such magnets, and in our tests on four magnetic dioxides of actinides HSE06 missed the measured gap by 0.3 eV on average."}, "notes": ["Whether the gap is direct is judged in the zone of the magnetic cell, which is twice as large as the crystal's primitive cell and folds its bands.", "Spin–orbit coupling, which is left out, splits a partly filled f shell, and may change this gap markedly.", "The remaining notes are on the crystal's structure and ground state.", "The ground state's moments on uranium are the spins alone, without the orbital moments that spin–orbit coupling brings. The real moments on uranium, and their order, may be quite different, or they may vanish.", "r²SCAN+U can choose the wrong magnetic order, or give one to a crystal that really has none."], "caution": "The crystal's structure or ground state is in some doubt; see the notes after the results.", "structure": {"cell": {"a": 7.52, "c": 4.321}, "sites": [["Ce", "1a", 0, 0, 0], ["U", "1d", "1/3", "2/3", 0.5], ["Cl", "3j", 0.056, 0.4197, 0], ["Cl", "3k", 0.2763, 0.2472, 0.5]], "relaxed_in": "r²SCAN+U (U = 1 eV on Ce and 1 eV on uranium)", "starting_structure": "a calculated one from the Open Quantum Materials Database"}, "values": {"band_gap_eV": 2.54, "gap_type": "indirect", "least_direct_gap_eV": 2.59, "band_gap_with_spin_orbit_eV": null, "sizes_of_the_largest_moments_within_atomic_spheres_μB": {"U": 2.77, "Ce": 0.98}}, "ground_state": {"method": "r²SCAN+U", "program": "dft", "energy_above_hull_meV_per_atom": 0, "band_gap_eV": 0.78, "band_gap_with_spin_orbit_eV": 0.58, "magnetic_order": "antiferromagnetic"}, "notes_on_the_results": {"notes": ["HSE06 with spin–orbit coupling isn't set up here for magnets. The change that the coupling makes in r²SCAN+U would leave a gap of 2.34 eV, but what it does to this partly filled shell there needn't hold in HSE06.", "The remaining notes are on the crystal's structure and ground state.", "An order of the f orbitals strains the crystal by up to 0.4% and shifts atoms by up to 0.02 Å, which is averaged out in the structure that is given."]}, "run_times": {"this_property": ["HSE06 single point with band energies, with its SCF unconverged, 2 runs (16 atoms, 20 k-points, bands at 6 k-points, spin-polarised): 2.2 to 4.4 min each on 16 vCPUs (Intel Xeon).", "PBEsol+U single point, with its SCF unconverged (16 atoms, 6 k-points, spin-polarised): 1.9 min on 4 vCPUs (Intel Xeon).", "PBEsol+U single point, 2 runs (16 atoms, 6 k-points, spin-polarised): 33 s to 4.4 min each on 4 vCPUs (Intel Xeon).", "PBEsol+U search for the lowest filling of the orbitals (16 atoms, 6 k-points, spin-polarised, light settings): 5.7 min on 4 vCPUs (Intel Xeon).", "HSE06 single point with band energies (16 atoms, 20 k-points, bands at 6 k-points, spin-polarised): 24 min on 16 vCPUs (Intel Xeon).", "Together these used 9.0 vCPU-hours."]}}